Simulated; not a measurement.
{"formula": "FeMoSbO6", "space_group": "P4_2nm", "property": "altermagnetism and spin splitting", "method": {"name": "r²SCAN+U (U = 2.5 eV on Fe and 2.7 eV on Mo)", "program": "dft", "known_error": "Its classing of a given order agreed with a second analysis for all 137 antiferromagnets in our tests, so it is as sure as the calculated order and structure."}, "notes": ["The values leave out spin–orbit coupling.", "The remaining notes are on the crystal's structure and ground state.", "The gap in r²SCAN+U may be too narrow, but a U on Mo or W can also open a gap in a crystal that is really a metal.", "r²SCAN+U can choose the wrong magnetic order, or give one to a crystal that really has none."], "structure": {"cell": {"a": 4.633, "c": 9.487}, "sites": [["Fe", "2a", 0, 0, 0], ["Mo", "2a", 0, 0, 0.3345], ["Sb", "2a", 0, 0, 0.6648], ["O", "4c", 0.1896, 0.1896, 0.4976], ["O", "4c", 0.2015, 0.2015, 0.1728], ["O", "4c", 0.2082, 0.2082, 0.821]], "relaxed_in": "r²SCAN+U (U = 2.5 eV on Fe and 2.7 eV on Mo)", "starting_structure": "a calculated one from the Alexandria database"}, "values": {"is_altermagnet": false, "largest_spin_moment_within_a_sphere_μB": 3.4, "best_other_order_less_best_altermagnet_meV_per_magnetic_atom": -10}, "ground_state": {"method": "r²SCAN+U", "program": "dft", "energy_above_hull_meV_per_atom": 34, "magnetic_order": "antiferromagnetic"}, "notes_on_the_results": {"notes": ["In the calculated order, spins are opposed in all of the Fe–Mo pairs at 3.17 Å and in half at 3.63 Å. The real crystal's pattern can be another.", "It isn't an altermagnet, since a translation takes one spin's atoms to the other's, which makes the two spins' bands the same at every k-point. Of the orders that were searched, the best altermagnet lies 10 meV per Fe or Mo atom higher. That compares the best order of each sort on the structure and k-points of the search's rougher runs, and so leaves out what each gains by relaxing."]}}